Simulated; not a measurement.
{"step": "AlI* → Al* + I*", "covered_by": "Cl*, 7 in the cell, or 7.5 a nm²", "face": "NiAl(110)", "about": "Part of a network of reactions for the thermal atomic layer deposition of NiAl on itself. The slab was cut from the crystal at rev-vdW-DF2's lattice (a = 2.881 Å), and is 6.2 Å thick, with its lowest 50% of atoms held and Al and Ni outermost. In rev-vdW-DF2 it had the lowest surface energy of 8 endings of 5 low-index faces that aren't polar, each in its smallest cell, at chemical potentials midway between those of the film's equilibria with its two neighbouring solids. In rev-vdW-DF2's tests of this slab with Cl, CO and an adatom, a finer k-mesh than the energies' moved an energy of adsorption by up to 0.02 eV (1.2%), a wider cell (where the site was the same) by 0.01 eV (1.1%), and more held layers by 0.04 eV (2.9%), where the percentages are of those energies' mean size.", "method": "Plane-wave PAW DFT in our DFT code. rev-vdW-DF2 made the structures and vibrations, from starts that learned potentials proposed, and r²SCAN+rVV10, optB88-vdW and RPBE are single points on those structures. optB88-vdW is close kin to rev-vdW-DF2, so their agreement shows little. RPBE has no dispersion, so it binds large fragments too weakly, to the slab and to each other. A star marks what is adsorbed. Energies are electronic, with no zero-point energy unless they say so. PET-MAD ran with D3 dispersion. The slab is Al32Ni32, with its lowest 32 atoms held, in a cell of 0.94 nm² by 22.5 Å, with a dipole correction. Its k-mesh is 2×2 shifted for structures and 3×3 for energies, which are extrapolated from a Gaussian smearing of 0.2 eV. Each energy had a search for lower electronic states. rev-vdW-DF2's also tested for a magnet, and the other methods have spin only where it found one. In a bond or a structure the slab's atoms are marked (s) and the layer's (l), and z is from the slab's highest atom under the layer alone. Atoms count as bonded within 1.22 times the sum of their covalent radii plus 0.1 Å, and hollows of different stacking aren't told apart. Wavenumbers are with the slab held still, so by the reduced mass the stretch of a bond to one of its atoms is too low, by up to about half where that atom is much the lighter. The layer is held still too, so the stretch of a heavy atom's bond to one of its light atoms can be several times too low. The layer's copies are spectators, and whatever the equation names is added to them. Every structure has that same count, which stay whole on the slab but are arranged anew, and its energy is taken against the layer alone, as its own search arranged it, which needn't be the lowest way. What is added can squeeze the spectators into the rest of a small cell, which can cost more than on a wide face at this coverage. Only a metal atom that is added, bare or in a complex, may bond to spectators, and not if one of its ligands is their like. Any other bond to one counts as another species, and so as another step. Whether such a layer would form, or last at a process's temperature, isn't tested here. Each reactant and product is at its lowest found, in a cell of its own with the whole layer.", "the_layer_alone_in_rev-vdW-DF2": {"copies_by_their_bonds": {"Cl to 2 Al and 1 Ni": 7}}, "search": "The learned potential PET-MAD began 36 scans and 80 guesses with the bonds half made, tried tops in 64 further arrangements of the spectators, and refined the lowest.", "known_errors": ["Against 15 barriers of small molecules on Ru, Rh, Ir and NiAl, derived from measurements (three are those of functionals that match molecular beams, one of them RPBE), the mean absolute error was 0.41 eV (46% of the mean size) in rev-vdW-DF2, 0.50 (55%) in r²SCAN+rVV10, 0.35 (39%) in optB88-vdW and 0.16 (18%) in RPBE. On average rev-vdW-DF2 put the 7 from the gas 0.56 eV (77%) too low, the 5 splittings on the surface 0.29 eV (31%) too low and the 3 recombinations 0.28 eV (22%) too high. In rev-vdW-DF2, 29 differences between them of over 0.2 eV (0.87 on average) were 58% off, and 86% had the right sign. So rev-vdW-DF2 missed our pass mark (0.2 eV and 25%, with differences under 50% off and 85% right in sign). RPBE met it. Trends between faces are barely tested. No measured case had a halogen, a precursor or a large ligand, or was on Mo or a silicide.", "In all 26 whole reactions that were checked against tabulated enthalpies (of metal halides, carbonyls and RuO₄), all four methods put the way from the gaseous precursor to the film too far uphill, by a mean 1.6 to 1.9 eV a molecule (47% to 57% of the mean size). Their spread doesn't show this error, and how it's shared among the steps is unknown.", "That check is of clean faces. Among spectators only two values were checked, water's binding among O on Ru and CO's barrier to burning among O on Rh (with 0.44 of a layer, against the measured 0.5), and the mean absolute error was 0.18 eV (20% of the mean size) in rev-vdW-DF2, 0.33 (37%) in r²SCAN+rVV10, 0.18 (21%) in optB88-vdW and 0.27 (30%) in RPBE. These are too few for a pass.", "A lower arrangement may exist. A fragment that is no step's reactant has seldom had such a start.", "Of 161 random states and tops on covered faces, a search twice as long from another seed found one lower by over 0.1 eV for 29 (18%), by 1.12 eV at most, and only a higher one for 25. It found one for 1 of the 2 that had none.", "In 14 random cases with no spin in the narrower cells, VASP's r²SCAN+rVV10 gave the saddles' heights over their two ends within 0.008 eV of this program's on average (1.0% of their mean size), and 0.04 eV at worst."], "outcome": "Its barrier is unknown, which doesn't show that the step is slow. The search with the potential found no path from these reactants to these products. That may mean that the layer leaves it no room or reacts with it, or only that the search failed.", "run_times": ["a search for a fragment's layers with the learned potential PET-MAD (80 atoms): 1,263 s on 16 vCPUs (AMD EPYC).", "anneals by molecular dynamics, and relaxations with a learned potential, and not DFT (71 atoms): 109 s on one shared H100.", "relaxations with a learned potential, and not DFT (71 atoms): 2 s on one shared H100.", "rev-vdW-DF2 relaxation of a slab in our DFT code, 4 runs (71 atoms): 41 to 51 s each on 16 vCPUs (AMD EPYC).", "rev-vdW-DF2 single point on a slab in our DFT code, with a search for lower electronic states (71 atoms): 230 s on 16 vCPUs (AMD EPYC).", "a search for a fragment's poses with the learned potential PET-MAD (66 atoms): 98 s on 16 vCPUs (AMD EPYC).", "a search for a step's saddles with the learned potential PET-MAD, 2 runs (66 to 73 atoms): 559 to 779 s each on 16 vCPUs (AMD EPYC, Intel Xeon).", "a search for a fragment's poses among spectators with the learned potential PET-MAD (73 atoms): 221 s on 16 vCPUs (AMD EPYC)."]}